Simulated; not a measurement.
{"property": "how strain changes a hop's barrier", "host": "zircon-type ZrSiO4", "formula": "ZrSiO4", "defect": "an interstitial Fe", "symbol": "Fe_i", "method": "Plane-wave PAW DFT, in a supercell of 180 sites with one k-point away from Γ, Gaussian smearing of 0.01 eV and no symmetry, at 0 K and without vibrations, dispersion or spin–orbit coupling. The starts are the lowest form and the highest saddle of the lowest path for long-range travel that a search with elastic bands had found in r²SCAN, without strain and with an older build. r²SCAN relaxed the atoms to 0.005 eV/Å without strain, and to 0.01 at each strain of the series. The saddle, to twice those forces, came from a minimum-mode search that tested its curvature and order once but not its ends, and was mostly followed by relaxations across that mode and our own Newton steps along it. HSE06, PBEsol and DD-r²SCAN each moved the atoms again, without strain. Each method has its own lattice and elastic constants, and its cutoff's middle is 570 eV in r²SCAN, 510 eV in HSE06, 510 eV in PBEsol and 570 eV in DD-r²SCAN. DD-r²SCAN is a dielectric-dependent global hybrid on r²SCAN, whose 25.7% of exact exchange is the inverse of r²SCAN's optical permittivity. Each relaxed cell was searched for lower electronic states, with an open shell's net spin held. A strained one starts from the unstrained structure and magnetic order, so another form may come lower under strain. Dipoles come from the stress less the perfect supercell's, averaged over the defect's own symmetry.", "known_error": "This kind missed its check against measurements. The main methods missed five measured migration volumes, all small, by 93% of their mean size on average. Only one was in a host with a gap, germanium, where r²SCAN has the right sign but over twice the size. No saddle's anisotropy was checked. A migration volume can depend on the supercell's size, mostly in oxides and Ge. In r²SCAN a larger supercell changed 13 of 77 migration volumes by over 10% and 0.5 Å³, with a median of 19% among those. Ten of them were among the 32 in oxides, and two among the five in Ge.", "definitions": "Strain and stress are positive in tension. The conventional cell's a lies along x and its b in the plane of x and y, and tensors are listed as xx, yy, zz, yz, xz and xy. The elastic dipole is minus the formation energy's slope in the strain, with the atoms' chemical potentials fixed. The relaxation volume is that energy's slope in the pressure, where 1 Å³ is 6.24 meV/GPa. It's the crystal's change of volume at a fixed number of sites. An atom's listed neighbours are only its nearest, and may leave out bonds that are over about a tenth longer. The barrier is the saddle's energy over the lowest form's, which needn't lie beside it, and leaves out the defect's formation. The migration dipole is the saddle's less the mean over the lowest form's orientations, and a positive migration volume means that pressure raises the barrier. Under biaxial strain the crystal is a film on the named plane with a free face, and under uniaxial stress a bar along the named direction with free sides, both by linear elasticity. Slopes are for the printed orientation under each equivalent plane or direction. The series takes at each sign the one that lowers the energy most, as if the defect could turn, and does so for the form and the saddle separately, so it gives the easiest copy of this hop, which needn't be enough for long-range travel. The barrier's slopes hold only while a strain splits the lowest form's orientations by less than kT.", "notes": ["This charge needn't be the stable one at a given Fermi level.", "Without strain, one such path runs only along one line, or any equivalent one, and the search found none as low that spreads further.", "All the methods share a supercell and k-point that needn't have the host's symmetry. Where an unpaired electron has nearly equal orbitals to choose from, that can pick one or turn the dipole.", "PBEsol has no value for the saddle, since an atom moved 0.45 Å from r²SCAN's structure."], "host_crystal": {"space_group": "I4_1/amd", "a_b_c_Å": {"r²SCAN": [6.623, 6.623, 5.988], "HSE06": [6.616, 6.616, 5.966], "PBEsol": [6.616, 6.616, 5.976], "DD-r²SCAN": [6.585, 6.585, 5.952]}, "volume_per_atom_Å3": {"r²SCAN": 10.94, "HSE06": 10.88, "PBEsol": 10.9, "DD-r²SCAN": 10.75}, "bulk_modulus_GPa": {"r²SCAN": 223, "HSE06": 223, "PBEsol": 217, "DD-r²SCAN": 238}, "elastic_constants_in_r²SCAN_GPa": {"C11": 417, "C12": 66, "C13": 154, "C33": 480, "C44": 110, "C66": 49}, "band_gap_eV": {"r²SCAN": 5.24, "HSE06": 6.49, "PBEsol": 4.7, "DD-r²SCAN": 7.79}, "gap_under_pressure_meV_per_GPa": {"r²SCAN": 27.6, "HSE06": 27.5, "PBEsol": 25.8, "DD-r²SCAN": 26.8}}, "lowest_form": {"charge": 0, "net_spin_μB": 2, "structure_in_r²SCAN": {"point_group_within_0.04_Å": "2", "in_words": "One Fe lies between the sites, with 4 O at 2.00 to 2.12 Å, 2 Zr at 2.52 Å and 2 Si at 2.58 Å. The largest moments, in μB, are 2.20 on Fe, -0.16 on Zr and -0.16 on Zr.", "nearest_atoms_Å": ["Fe 0.00 0.00 0.00", "O 0.52 -1.91 0.29", "O 0.52 1.91 -0.29", "O -1.69 0.46 1.20", "O -1.69 -0.45 -1.19", "Zr -1.68 -1.71 0.78", "Zr -1.68 1.71 -0.78", "Si 1.76 -1.73 -0.76", "Si 1.76 1.73 0.76"]}, "Bader_charges_and_volumes_in_r²SCAN": "Fe +0.67 e and 10.3 Å³; the perfect host's O -1.52 e and 13.3 Å³; the perfect host's Si +3.32 e and 2.8 Å³; the perfect host's Zr +2.77 e and 9.6 Å³", "elastic_dipole_eV": {"r²SCAN": [12.4, 14.6, 10.2, 0.4, 0.0, 0.0], "HSE06": [13.7, 16.0, 10.9, 0.6, 0.0, 0.0], "PBEsol": [9.7, 11.8, 8.9, -0.6, 0.0, 0.0], "DD-r²SCAN": [17.0, 19.8, 12.7, 1.2, 0.0, 0.0]}, "relaxation_volume_Å3": {"r²SCAN": 9.2, "HSE06": 10.1, "PBEsol": 7.7, "DD-r²SCAN": 11.5}}, "saddle": {"charge": 0, "net_spin_μB": 2, "structure_in_r²SCAN": {"point_group_within_0.04_Å": "1", "in_words": "One Fe lies between the sites, with 3 O at 1.93 to 2.06 Å, 1 O at 2.24 Å, 2 Zr at 2.47 to 2.58 Å and 1 Si at 2.54 Å. The largest moments, in μB, are 2.34 on Fe, -0.24 on Zr and -0.14 on Zr.", "nearest_atoms_Å": ["Fe 0.00 0.00 0.00", "O -1.76 -0.31 -0.73", "O 0.66 1.93 0.21", "O 0.70 -1.73 0.86", "O 1.83 -0.34 -1.25", "Zr -1.58 1.89 -0.25", "Si 1.93 -1.63 -0.23", "Zr -1.54 -1.60 1.30"]}, "Bader_charges_and_volumes_in_r²SCAN": "Fe +0.71 e and 10.4 Å³", "elastic_dipole_eV": {"r²SCAN": [15.3, 16.4, 10.8, -0.7, 0.8, -0.7], "HSE06": [16.7, 18.0, 11.3, -0.2, 0.9, -0.2], "DD-r²SCAN": [20.7, 19.5, 12.7, 1.5, 0.6, -0.8]}, "relaxation_volume_Å3": {"r²SCAN": 10.6, "HSE06": 11.6, "DD-r²SCAN": 12.4}}, "hop": {"largest_moves_between_its_ends": "Fe by (0.0, 0.0, 1.5) Å", "barrier_eV": {"r²SCAN": 0.4, "HSE06": 0.32, "DD-r²SCAN": 0.3}, "migration_dipole_eV": {"r²SCAN": [1.8, 2.9, 0.6, -0.7, 0.8, -0.7], "HSE06": [1.9, 3.1, 0.3, -0.2, 0.9, -0.2], "DD-r²SCAN": [2.3, 1.1, 0.1, 1.5, 0.6, -0.8]}, "migration_volume_Å3": {"r²SCAN": 1.4, "HSE06": 1.5, "DD-r²SCAN": 0.9}, "slopes_of_the_barrier": {"meV_per_%_of_biaxial_strain": {"(0 0 1)": {"r²SCAN": -43, "HSE06": -48, "DD-r²SCAN": -34}}, "meV_per_%_of_strain_under_uniaxial_stress": {"[1 0 0]": {"r²SCAN": -15, "HSE06": -17, "DD-r²SCAN": -22}, "[0 1 0]": {"r²SCAN": -26, "HSE06": -30, "DD-r²SCAN": -10}}}, "classical_rates_with_an_assumed_prefactor_of_1e13_per_s": {"at_400_°C": {"log10_of_hops_per_s": {"r²SCAN": 10.0, "HSE06": 10.6, "DD-r²SCAN": 10.7}, "factor_at_1_GPa_of_pressure": {"r²SCAN": 0.86, "HSE06": 0.85, "DD-r²SCAN": 0.91}, "range_of_the_methods_in_decades": 0.7}}}, "agreement_of_the_methods": "Each of the defect's volumes and slopes has 3 to 4 methods. Of the 6 that aren't close to zero, they agree on every sign, and their range is a median 33% of the largest size.", "series_in_r²SCAN": {"hydrostatic_pressure": {"volume_change_%": [-1.5, 0.0, 1.5], "pressure_GPa": [3.48, 0.0, -3.21], "lowest_form": {"change_in_formation_energy_meV": [192, 0, -193], "mean_distance_from_Fe_to_its_4_nearest_O_Å": [2.059, 2.059, 2.059]}, "saddle": {"change_in_formation_energy_meV": [221, 0, -222], "mean_distance_from_Fe_to_its_3_nearest_O_Å": [2.009, 2.012, 2.015]}, "barrier_eV": [0.427, 0.397, 0.368]}, "biaxial_strain_on_(0 0 1)": {"strain_%": [-2.0, -1.0, 0.0, 1.0, 2.0], "stress_GPa": [-8.51, -4.05, 0.0, 3.64, 6.89], "volume_change_per_unit_strain": 1.36, "lowest_form": {"change_in_formation_energy_meV": [413, 206, 0, -203, -403], "mean_distance_from_Fe_to_its_4_nearest_O_Å": [2.058, 2.059, 2.059, 2.059, 2.06]}, "saddle": {"change_in_formation_energy_meV": [486, 246, 0, -249, -500], "mean_distance_from_Fe_to_its_3_nearest_O_Å": [2.0, 2.005, 2.012, 2.019, 2.028]}, "barrier_eV": [0.471, 0.438, 0.397, 0.351, 0.3]}, "uniaxial_stress_along_[1 0 0]_unless_another_is_named": {"strain_%": [-1.0, 0.0, 1.0], "stress_GPa": [-3.81, 0.0, 3.53], "volume_change_per_unit_strain": 0.65, "lowest_form": {"direction": ["[1 0 0]", null, "[0 1 0]"], "change_in_formation_energy_meV": [84, 0, -108], "mean_distance_from_Fe_to_its_4_nearest_O_Å": [2.061, 2.059, 2.061]}, "saddle": {"direction": ["[1 0 0]", null, "[0 1 0]"], "change_in_formation_energy_meV": [110, 0, -124], "mean_distance_from_Fe_to_its_3_nearest_O_Å": [2.011, 2.012, 2.018]}, "barrier_eV": [0.423, 0.397, 0.381]}}, "run_times": ["r²SCAN relaxation and search for lower states of the perfect supercell, in the DFT code (180 atoms): 416 s on 8 vCPUs (AMD EPYC).", "r²SCAN relaxation and search for lower states, in the DFT code (181 atoms): 492 s on 8 vCPUs (AMD EPYC 9755).", "r²SCAN relaxations and searches for lower states under strain of the perfect supercell, in the DFT code, 4 runs (180 atoms): 612 to 976 s each on 8 vCPUs (AMD EPYC).", "r²SCAN relaxations and searches for lower states under strain, in the DFT code (181 atoms): 6,427 s on 8 vCPUs (AMD EPYC 9755).", "r²SCAN saddle search and search for lower states, in the DFT code (181 atoms): 6,333 s on 8 vCPUs (AMD EPYC 9755).", "r²SCAN saddle searches and searches for lower states under strain, in the DFT code (181 atoms): 11,560 s on 8 vCPUs (AMD EPYC 9755).", "HSE06 relaxation and search for lower states of the perfect supercell, in the DFT code (180 atoms): 40 s on one H100.", "HSE06 relaxation and search for lower states, in the DFT code (181 atoms): 72 s on one H100.", "HSE06 saddle search and search for lower states, in the DFT code (181 atoms): 325 s on one H100.", "PBEsol relaxation and search for lower states of the perfect supercell, in the DFT code (180 atoms): 130 s on 8 vCPUs (AMD EPYC).", "PBEsol relaxation and search for lower states, in the DFT code (181 atoms): 327 s on 8 vCPUs (AMD EPYC 9755).", "PBEsol saddle search and search for lower states, in the DFT code (181 atoms): 3,440 s on 8 vCPUs (AMD EPYC 9755).", "DD-r²SCAN relaxation and search for lower states of the perfect supercell, in the DFT code (180 atoms): 60 s on one H100.", "DD-r²SCAN relaxation and search for lower states, in the DFT code (181 atoms): 93 s on one H100.", "DD-r²SCAN saddle search and search for lower states, in the DFT code (181 atoms): 630 s on one H100."]}